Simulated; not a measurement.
{"material": "amorphous SiO₂/largely crystalline HfO₂ with an oxide layer of 50% Ge and 50% Zr", "family": "dipole layers between amorphous silica and largely crystalline hafnia", "design": {"dopant": "Ge", "codopant": "Zr", "share": 50}, "added_cations_1e14_per_cm2": {"Ge": 3.63, "Zr": 3.63}, "method": "Learned potentials made this structure. NEP89 quenched the two films, and PET-MAD relaxed them, and then, with every mass set to 25 u, melted the middle of the stack at 5000 K, held it at 3200 K for 4.5 ps, cooled it to 1400 K in 9 ps and then to 100 K, and relaxed it. r²SCAN at 500 eV (PAW, Γ point, dipole correction) then relaxed it for up to 12 steps, towards 0.12 eV/Å. Atoms tagged 0 stayed where the potentials put them, and those tagged 2 moved as one body. The undoped stacks' and crystalline oxides' values were calculated beforehand in the DFT code, with the same PAW files. A threshold shift is the vacuum step of a blank, which is the same stack with a layer of HfO₂, less this stack's.", "check_against_measurements": "This method missed its check: for six elements, differences between mean shifts were 0.32 V off, where 0.25 was allowed and predicting no change gives 0.44. That supports a large change's direction, and not its size. The other quantities are unchecked. No measured shift was compared for Ge. No measured shift was compared for Zr.", "limits": "There is no silicon channel, gate metal or fixed charge, and the layer was put at the interface by hand. The potentials have no explicit long-range electrostatics. PET-MAD's energies favour large dipoles more than r²SCAN's do, so it probably exaggerates differences between layers. The slab's free faces can set its gap. The melt's height is fixed by an assumed volume for each oxide, which the added thickness mostly repeats.", "note": "This is one small glass. Its step scatters from glass to glass by 0.6 to 1.2 V, depending on the layer, so only the mean of many is a prediction. A state's shares are as the DFT code divides it among the atoms, and another division would give other shares.", "zero_of_the_shifts": "The blank only adds HfO₂ to HfO₂, which should shift nothing, yet its vacuum step lies 0.26 ± 0.05 V from that of the stack with no layer, for an unknown cause. So the zero of these shifts is unsure by about that much, and those from the blank were mostly more negative than the measured ones. This layer's mean shift is negative from the blank and positive from the stack with no layer, so the calculation doesn't show which way it moves a threshold.", "threshold_shift_of_all_cells_V": {"mean": -0.046, "standard_error": 0.062, "cells": 127, "mean_from_the_stack_with_no_layer": 0.218}, "r2SCAN": {"vacuum_step_hafnia_less_silica_eV": -1.149, "slab_gap_eV": 3.671, "highest_filled_state_shares": {"O": 0.95, "Si": 0.0, "Hf": 0.05, "Zr": 0.0, "Ge": 0.0}, "lowest_empty_state_shares": {"O": 0.41, "Si": 0.01, "Hf": 0.15, "Zr": 0.34, "Ge": 0.09}, "threshold_shift_V": -0.352, "largest_force_left_eV_per_angstrom": 0.052, "dopants": {"Ge": {"effective_coordination_number": 4.3, "oxygen_bond_angstrom": 1.797, "share_of_its_oxygens_on_Si": 0.12, "share_of_its_oxygens_on_Hf": 0.71}, "Zr": {"effective_coordination_number": 5.18, "oxygen_bond_angstrom": 2.064, "share_of_its_oxygens_on_Si": 0.29, "share_of_its_oxygens_on_Hf": 0.53}}, "Si_O_Si_bridges": 42, "oxygens_on_one_Si": 12, "O_O_bonds": 0}, "structure_from_the_learned_potentials": {"cell_angstrom": [10.5, 10.5, 29.0], "elements": "O Si O O O O Si O O O Si O O O Si O O Si O Si O Si O O O Si O Si Si O Si Si O O O O Si O O O O O Si O O O O O Si Si Si Si O O O O O O O O Si O O Si Si Si O O Si O Si O O Hf O Hf Hf Hf Hf O Hf O Hf Hf O O Hf O Hf O Hf O Hf O O Hf O O O Hf O Hf O O O O O O O O O O Hf O O O O O O O O O O O Hf Hf Hf O Hf O O Hf O O O O Hf O Hf O Hf O O O Zr O O O O Zr Zr O Zr Ge Ge O O O O O O O O O O Ge Ge O", "tags": "010100001001101001000101011101000010001111011110110101011011111010010011112211221221121212112222111112212221122121222111122212211112121112222121111111111111111111111111", "positions_angstrom": [[2.121, 7.28, 5.127], [6.331, 8.384, 9.817], [10.264, 1.556, 7.862], [6.032, 4.221, 18.34], [2.691, 8.242, 7.616], [8.355, 8.876, 6.682], [4.831, 10.38, 6.011], [0.05, 10.174, 5.901], [7.443, 2.153, 13.472], [6.27, 8.581, 8.249], [0.687, 0.964, 6.638], [2.535, 9.34, 11.124], [1.354, 2.568, 9.899], [10.127, 7.461, 5.498], [2.225, 7.764, 11.109], [0.096, 8.623, 7.914], [5.405, 4.219, 6.277], [6.048, 5.363, 9.956], [1.073, 3.748, 7.467], [0.381, 2.865, 8.621], [3.674, 9.359, 5.432], [8.549, 3.63, 10.534], [3.021, 3.514, 5.604], [6.584, 6.851, 10.251], [0.8, 4.905, 5.143], [5.964, 5.811, 15.652], [7.085, 8.129, 12.964], [8.551, 1.404, 12.564], [0.868, 6.426, 5.711], [7.214, 4.239, 9.864], [1.425, 3.586, 5.892], [3.498, 0.993, 8.233], [4.831, 1.484, 5.537], [4.603, 10.494, 7.603], [7.614, 9.118, 10.447], [6.742, 6.724, 6.52], [9.913, 8.779, 6.452], [4.023, 2.496, 7.835], [3.526, 0.805, 9.813], [2.788, 4.396, 11.077], [9.501, 8.114, 11.951], [8.504, 2.099, 11.085], [6.857, 8.356, 6.763], [5.216, 4.94, 11.293], [3.573, 6.889, 11.165], [9.669, 3.697, 9.358], [8.094, 8.624, 15.705], [1.055, 6.288, 7.329], [3.774, 5.437, 11.847], [9.906, 4.552, 13.094], [1.317, 7.613, 8.219], [10.481, 7.587, 13.118], [0.813, 2.128, 5.488], [1.419, 7.386, 12.439], [2.126, 0.716, 7.381], [4.546, 0.279, 12.183], [2.34, 1.998, 12.336], [6.137, 9.443, 5.767], [8.145, 10.375, 12.566], [1.392, 7.337, 9.79], [3.923, 10.136, 10.859], [0.706, 3.806, 12.405], [3.448, 5.545, 13.436], [5.452, 5.758, 6.89], [8.097, 8.907, 11.963], [3.242, 7.932, 6.099], [4.287, 6.706, 6.283], [4.971, 9.06, 10.318], [4.372, 2.923, 6.292], [5.309, 5.519, 8.497], [1.836, 3.149, 11.329], [10.128, 6.054, 13.617], [6.336, 4.479, 14.826], [7.52, 5.709, 18.614], [2.548, 3.434, 21.852], [4.298, 4.848, 22.338], [4.244, 5.439, 18.454], [9.553, 3.268, 19.83], [4.297, 10.095, 22.351], [6.052, 5.96, 22.058], [6.29, 8.537, 19.777], [9.546, 3.43, 21.856], [0.797, 4.846, 22.338], [0.738, 5.937, 18.581], [6.4, 9.603, 18.067], [2.547, 0.708, 22.055], [9.674, 8.557, 19.706], [4.296, 8.721, 23.823], [9.945, 8.571, 16.309], [7.794, 3.473, 23.811], [6.66, 2.583, 15.161], [5.698, 1.399, 18.218], [9.548, 2.179, 23.44], [2.547, 8.682, 21.868], [4.294, 3.476, 23.809], [0.799, 10.094, 22.351], [9.438, 9.9, 17.894], [7.158, 6.019, 16.695], [2.611, 6.427, 18.395], [2.625, 5.55, 15.249], [7.982, 2.16, 16.558], [7.8, 4.846, 22.341], [0.797, 6.28, 23.869], [9.842, 7.237, 17.749], [4.298, 1.037, 23.868], [6.045, 3.436, 21.854], [6.045, 8.683, 21.868], [0.58, 10.062, 20.031], [0.646, 4.593, 20.128], [0.798, 1.036, 23.87], [0.8, 3.474, 23.809], [7.876, 9.894, 20.159], [2.548, 7.427, 23.447], [7.853, 4.517, 20.263], [7.803, 6.28, 23.871], [9.547, 0.703, 22.06], [6.05, 0.708, 22.057], [2.487, 0.954, 14.905], [5.666, 7.222, 14.942], [4.401, 5.462, 16.292], [0.522, 7.247, 20.028], [9.549, 5.958, 22.054], [9.546, 8.679, 21.866], [4.298, 6.281, 23.867], [5.895, 2.878, 19.814], [7.796, 10.093, 22.353], [6.048, 2.184, 23.438], [0.879, 4.901, 16.618], [0.864, 0.604, 18.377], [9.731, 1.895, 18.327], [4.175, 1.933, 20.25], [2.548, 2.184, 23.437], [4.582, 9.725, 19.966], [2.546, 5.96, 22.053], [1.275, 2.18, 19.704], [5.64, 6.757, 19.011], [7.777, 0.7, 18.28], [7.798, 1.035, 23.873], [9.549, 7.426, 23.447], [0.798, 8.721, 23.823], [6.05, 7.429, 23.449], [4.133, 4.484, 20.246], [7.793, 8.72, 23.825], [7.993, 7.324, 19.717], [1.164, 2.144, 13.973], [6.031, 10.156, 14.802], [9.826, 3.673, 14.498], [3.103, 3.569, 18.17], [10.486, 8.541, 14.383], [4.243, 0.236, 14.101], [3.049, 2.328, 16.496], [7.728, 2.018, 19.797], [9.977, 3.421, 16.57], [4.588, 10.415, 18.325], [2.817, 2.995, 20.001], [4.781, 1.941, 15.417], [1.22, 9.644, 16.809], [2.383, 3.584, 14.971], [2.986, 0.831, 17.938], [4.027, 9.068, 17.232], [0.905, 2.034, 16.472], [3.365, 9.042, 14.545], [9.301, 4.544, 18.19], [1.886, 7.283, 15.915], [8.817, 4.523, 11.906], [2.674, 8.839, 16.139], [6.745, 8.578, 14.634], [10.03, 1.37, 13.211]]}, "structure_after_r2SCAN": {"cell_angstrom": [10.5, 10.5, 29.0], "elements": "O Si O O O O Si O O O Si O O O Si O O Si O Si O Si O O O Si O Si Si O Si Si O O O O Si O O O O O Si O O O O O Si Si Si Si O O O O O O O O Si O O Si Si Si O O Si O Si O O Hf O Hf Hf Hf Hf O Hf O Hf Hf O O Hf O Hf O Hf O Hf O O Hf O O O Hf O Hf O O O O O O O O O O Hf O O O O O O O O O O O Hf Hf Hf O Hf O O Hf O O O O Hf O Hf O Hf O O O Zr O O O O Zr Zr O Zr Ge Ge O O O O O O O O O O Ge Ge O", "tags": "010100001001101001000101011101000010001111011110110101011011111010010011112211221221121212112222111112212221122121222111122212211112121112222121111111111111111111111111", "positions_angstrom": [[2.121, 7.28, 5.127], [6.355, 8.383, 9.811], [10.264, 1.556, 7.862], [6.0, 4.24, 18.246], [2.691, 8.242, 7.616], [8.355, 8.876, 6.682], [4.831, 10.38, 6.011], [0.05, 10.174, 5.901], [7.472, 2.1, 13.398], [6.27, 8.581, 8.249], [0.687, 0.964, 6.638], [2.585, 9.324, 11.177], [1.357, 2.56, 9.886], [10.127, 7.461, 5.498], [2.264, 7.75, 11.113], [0.096, 8.623, 7.914], [5.405, 4.219, 6.277], [6.072, 5.363, 9.936], [1.073, 3.748, 7.467], [0.381, 2.865, 8.621], [3.674, 9.359, 5.432], [8.532, 3.596, 10.482], [3.021, 3.514, 5.604], [6.618, 6.847, 10.231], [0.8, 4.905, 5.143], [5.93, 5.78, 15.535], [7.138, 8.073, 12.868], [8.565, 1.37, 12.46], [0.868, 6.426, 5.711], [7.223, 4.234, 9.801], [1.425, 3.586, 5.892], [3.498, 0.993, 8.233], [4.831, 1.484, 5.537], [4.603, 10.494, 7.603], [7.655, 9.122, 10.393], [6.742, 6.724, 6.52], [9.913, 8.779, 6.452], [4.023, 2.496, 7.835], [3.508, 0.782, 9.803], [2.834, 4.391, 11.0], [9.559, 8.081, 11.857], [8.443, 2.048, 10.976], [6.857, 8.356, 6.763], [5.262, 4.929, 11.278], [3.612, 6.877, 11.138], [9.68, 3.704, 9.344], [8.061, 8.573, 15.601], [1.055, 6.288, 7.329], [3.81, 5.417, 11.802], [9.915, 4.539, 13.033], [1.317, 7.613, 8.219], [10.498, 7.565, 13.062], [0.813, 2.128, 5.488], [1.453, 7.329, 12.43], [2.126, 0.716, 7.381], [4.592, 0.349, 12.135], [2.369, 2.022, 12.306], [6.137, 9.443, 5.767], [8.224, 10.325, 12.537], [1.418, 7.357, 9.792], [3.951, 10.14, 10.857], [0.75, 3.859, 12.354], [3.474, 5.492, 13.385], [5.452, 5.758, 6.89], [8.156, 8.875, 11.897], [3.242, 7.932, 6.099], [4.287, 6.706, 6.283], [5.007, 9.061, 10.335], [4.372, 2.923, 6.292], [5.309, 5.519, 8.497], [1.866, 3.168, 11.293], [10.094, 6.046, 13.558], [6.307, 4.444, 14.717], [7.487, 5.731, 18.509], [2.498, 3.468, 21.743], [4.248, 4.882, 22.229], [4.216, 5.462, 18.353], [9.507, 3.285, 19.73], [4.248, 10.13, 22.242], [6.002, 5.994, 21.948], [6.25, 8.558, 19.672], [9.497, 3.465, 21.747], [0.748, 4.88, 22.229], [0.708, 5.959, 18.484], [6.369, 9.619, 17.962], [2.498, 0.742, 21.946], [9.631, 8.576, 19.605], [4.247, 8.756, 23.714], [9.896, 8.578, 16.226], [7.744, 3.507, 23.701], [6.642, 2.554, 15.054], [5.65, 1.416, 18.128], [9.499, 2.214, 23.331], [2.497, 8.716, 21.759], [4.244, 3.51, 23.7], [0.749, 10.128, 22.242], [9.399, 9.917, 17.786], [7.116, 6.006, 16.584], [2.58, 6.442, 18.269], [2.595, 5.534, 15.175], [7.947, 2.152, 16.456], [7.75, 4.88, 22.232], [0.748, 6.314, 23.76], [9.793, 7.23, 17.642], [4.249, 1.071, 23.759], [5.995, 3.47, 21.745], [5.996, 8.718, 21.759], [0.519, 10.09, 19.935], [0.613, 4.613, 20.02], [0.749, 1.07, 23.76], [0.751, 3.509, 23.699], [7.832, 9.929, 20.05], [2.498, 7.461, 23.338], [7.814, 4.553, 20.157], [7.754, 6.314, 23.762], [9.498, 0.737, 21.951], [6.0, 0.743, 21.948], [2.467, 0.94, 14.859], [5.636, 7.176, 14.796], [4.382, 5.451, 16.196], [0.489, 7.273, 19.916], [9.499, 5.992, 21.944], [9.496, 8.714, 21.757], [4.248, 6.315, 23.758], [5.836, 2.898, 19.718], [7.747, 10.128, 22.244], [5.998, 2.218, 23.329], [0.846, 4.893, 16.522], [0.825, 0.62, 18.279], [9.681, 1.904, 18.24], [4.126, 1.962, 20.171], [2.499, 2.219, 23.328], [4.533, 9.735, 19.849], [2.497, 5.994, 21.944], [1.231, 2.203, 19.596], [5.606, 6.783, 18.899], [7.736, 0.72, 18.202], [7.748, 1.069, 23.764], [9.5, 7.46, 23.338], [0.748, 8.756, 23.714], [6.0, 7.463, 23.34], [4.097, 4.52, 20.141], [7.744, 8.754, 23.715], [7.951, 7.354, 19.612], [1.166, 2.138, 13.914], [6.009, 10.097, 14.677], [9.836, 3.646, 14.419], [3.079, 3.583, 18.076], [10.482, 8.544, 14.307], [4.221, 0.21, 14.033], [3.059, 2.314, 16.421], [7.678, 2.057, 19.695], [9.949, 3.414, 16.495], [4.548, 10.422, 18.21], [2.77, 3.02, 19.9], [4.781, 1.894, 15.345], [1.189, 9.636, 16.73], [2.389, 3.563, 14.914], [2.948, 0.838, 17.873], [4.015, 9.124, 17.054], [0.886, 2.04, 16.406], [3.292, 9.031, 14.409], [9.265, 4.553, 18.091], [1.867, 7.271, 15.819], [8.81, 4.452, 11.868], [2.626, 8.843, 16.019], [6.727, 8.526, 14.518], [10.069, 1.406, 13.039]]}, "run_times": ["melt and quench of 2 cells with the learned potential PET-MAD, 64 runs (168 atoms): 2,109 to 6,136 s each on 4 vCPUs (AMD EPYC, Intel Xeon).", "r²SCAN relaxation, 128 runs (168 atoms): 109 to 1,569 s each on 16 vCPUs (AMD EPYC, Intel Xeon).", "HSE06 single point, 4 runs (168 atoms): 424 to 1,477 s each on 16 vCPUs (AMD EPYC, Intel Xeon)."]}